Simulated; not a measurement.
{"formula": "Sc3ZrC2Te2", "space_group": "P3m1", "property": "orbital make-up of the electronic states", "method": {"name": "r²SCAN, with Löwdin's projections of the states", "program": "our DFT code", "known_error": "In our tests on 61 crystals, our DFT code and VASP agreed within 0.05 eV on a centre and 1 point on a share nine times in ten, but another choice of orbitals often changes a share by 10 to 60% of itself, and typically moves a centre by 0.1 eV, or by 0.3 for an early metal's d and 0.7 for a metal's p."}, "notes": ["Our DFT code projects the states on free atoms' orbitals, made orthogonal by Löwdin's method, and our own script averages over energy, so counts and shares are approximate.", "A shell's centre is the mean energy of the middle 80% of its filled states, over all its element's atoms, and its marks are the means around their 10% and 90% points. Its count includes its share of the bonds, so a formally empty shell has one too.", "Energies are from the Fermi level, and states are counted down to −17 eV. A shell may have gaps between its marks, so its centre is a mean and needn't be a level. Weight in a distant band can pull a mark far out, and the centre too.", "Densities of states are of both spins, and are converged to about 5%, except beside narrow peaks and in dips. Those at the Fermi level are averaged over about 0.1 eV, so beside a steep edge they take in its tail.", "The rest of the states lies in shells that aren't named, such as most elements' outer s, or in no orbital, as between the atoms. Most metals' empty p shells aren't projected on, so their neighbours' counts and shares take in part of that weight.", "The d shell of Sc is wide enough to take in part of the neighbours' states, so its weight in the filled states and at the Fermi level can be too high.", "These states are calculated without spin–orbit coupling, which would split Te 5p."], "structure": {"cell": {"a": 3.58, "c": 13.166}, "sites": [["Sc", "1a", 0, 0, 0], ["Sc", "1a", 0, 0, 0.3169], ["Sc", "1b", "1/3", "2/3", 0.4955], ["Zr", "1b", "1/3", "2/3", 0.8187], ["C", "1c", "2/3", "1/3", 0.4083], ["C", "1c", "2/3", "1/3", 0.9057], ["Te", "1a", 0, 0, 0.6588], ["Te", "1b", "1/3", "2/3", 0.158]], "relaxed_in": "r²SCAN", "starting_structure": "a calculated one from the Open Quantum Materials Database"}, "values": {"filled_shells": {"Sc 3d": {"electrons_per_atom": 1.8, "centre_eV": null, "lower_mark_eV": null, "upper_mark_eV": -0.6}, "Zr 4d": {"electrons_per_atom": 2.9, "centre_eV": null, "lower_mark_eV": null, "upper_mark_eV": -0.6}, "C 2p": {"electrons_per_atom": 3.5, "centre_eV": -2.45, "lower_mark_eV": -3.8, "upper_mark_eV": -1.7}, "Te 5s": {"electrons_per_atom": 1.7, "centre_eV": -12.0, "lower_mark_eV": -13.0, "upper_mark_eV": -9.6}, "Te 5p": {"electrons_per_atom": 4.5, "centre_eV": -3.62, "lower_mark_eV": null, "upper_mark_eV": -1.2}}, "states_at_the_fermi_level_per_eV_per_atom": 0.46, "mean_states_per_eV_per_atom_in_ranges_from_the_fermi_level": {"−1.5 to 0 eV": 0.25, "−0.3 to 0 eV": 0.35, "0 to 0.3 eV": 0.48, "0 to 1.5 eV": 0.38}, "shares_at_the_fermi_level_percent": {"Sc 3d": 54, "Zr 4d": 27, "Te 5p": 10, "C 2p": 5, "the rest": 4}, "states_at_the_fermi_level_per_eV_per_atom_of_its_element": {"Sc 3d": 0.66, "Zr 4d": 0.98, "C 2p": 0.088, "Te 5s": 0.005, "Te 5p": 0.19}}, "ground_state": {"method": "r²SCAN", "program": "our DFT code", "energy_above_hull_meV_per_atom": 82, "magnetic_order": "none"}, "notes_on_the_results": {"notes": ["Part of Sc 3d lies far down, among the s bands, which pull its lower mark down to −8.0 eV, and can pull its centre too, which comes out at −2.67 eV, so neither is given as a value.", "Part of Zr 4d lies far down, among the s bands, which pull its lower mark down to −8.4 eV, and can pull its centre too, which comes out at −3.17 eV, so neither is given as a value.", "Part of Te 5p lies far down, among the s bands, which pull its lower mark down to −5.5 eV, so that isn't given as a value.", "Within 1.5 eV of the Fermi level the density of states, per eV and atom and averaged over about 0.1 eV, is highest (0.54) at the upper end of that range. Within 1.5 eV of the Fermi level it is lowest (0.15) at −0.90 eV."]}, "run_times": {"this_property": ["Our DFT code, r²SCAN single point with density of states (8 atoms, 363 k-points, 2,205-point k-mesh for the density of states): 20 s on 16 vCPUs (AMD EPYC)."]}}